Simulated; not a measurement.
{"formula": "Tl2Ag(CO3)2", "space_group": "C2/m", "property": "band gap", "method": {"name": "HSE06, without phonons or spin–orbit coupling, but for the values that name the coupling", "program": "dft", "known_error": "We have no test on such magnets, and in our tests on 44 magnetic insulators of 3d metals HSE06 missed the measured gap by 0.7 eV on average."}, "notes": ["Whether the gap is direct is judged in the zone of the magnetic cell, which is twice as large as the crystal's primitive cell and folds its bands.", "That is with the moments along c, and is only an estimate, since a magnet's band edges may be other states in the two methods.", "The remaining notes are on the crystal's structure and ground state.", "r²SCAN can choose the wrong magnetic order, or give one to a crystal that really has none."], "values": {"band_gap_eV": 1.72, "gap_type": "indirect", "least_direct_gap_eV": 1.77, "band_gap_with_spin_orbit_eV": 1.74, "sizes_of_the_largest_moments_within_atomic_spheres_μB": {"Ag": 0.44}}, "structure": {"cell": {"a": 11.335, "b": 5.207, "c": 6.585, "beta": 118.05}, "sites": [["Tl", "4i", 0.1845, 0, 0.7053], ["Ag", "2a", 0, 0, 0], ["C", "4i", 0.4897, 0, 0.7725], ["O", "4i", 0.3873, 0, 0.1639], ["O", "8j", 0.0803, 0.2893, 0.2638]], "relaxed_in": "r²SCAN", "starting_structure": "a calculated one from the Alexandria database"}, "ground_state": {"method": "r²SCAN", "program": "dft", "energy_above_hull_meV_per_atom": 26, "band_gap_eV": 0.41, "band_gap_with_spin_orbit_eV": 0.43, "magnetic_order": "antiferromagnetic"}, "notes_on_the_results": {"notes": ["The gap with spin–orbit coupling is HSE06's, plus the 0.02 eV that the coupling adds to the gap in r²SCAN on this structure.", "The coupling changes the ground state's gap by at most a third, and on average narrows its direct gaps by under a third of the least one, so the bands are taken not to be inverted by it."]}, "run_times": {"this_property": ["HSE06 single point with band energies (22 atoms, 24 k-points, bands at 7 k-points, spin-polarised): 32 s on 16 vCPUs (AMD EPYC)."]}}